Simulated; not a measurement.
{"formula": "CsNiP", "space_group": "P-1", "property": "magnetic ground state among collinear orders", "method": {"name": "r²SCAN+rVV10", "program": "dft", "known_error": "On metals with no moment on V to Ni or in an f shell in our tests, it told rightly whether a magnet has a net moment or is an antiferromagnet in 4 of 7, gave moments to 7 of 18 that have no magnetic order, and made weak magnets' moments several times too large. Its competing phases and elements may have used any of our builds. Put on one zero, their energies agreed within 0.13 meV per atom in nine of ten, but about one magnetic run in fifty ended in another state."}, "notes": ["The polarisation is averaged over about 0.1 eV.", "The crystal's structure is within 0.1 Å of space group C2/m."], "caution": "Some of these results are doubtful; see the notes after them.", "values": {"magnetic_order": "ferromagnetic", "kind_of_order_is_decided_in_this_method": true, "net_moment_μB_per_formula_unit": 0.25, "magnetisation_T": 0.032, "spin_polarisation_at_fermi_level_percent": 6, "list_of_orders": [{"order": "parallel spins", "energy_meV_per_magnetic_atom": 0}, {"order": "no moments", "energy_meV_per_magnetic_atom": 9.2}]}, "structure": {"cell": {"a": 4.023, "b": 4.022, "c": 11.439, "alpha": 83.08, "beta": 96.64, "gamma": 81.02}, "sites": [["Cs", "2i", 0.1025, 0.401, 0.2249], ["Ni", "2i", 0.2066, 0.7068, 0.4999], ["P", "2i", 0.3344, 0.1647, 0.5763]], "relaxed_in": "r²SCAN+rVV10", "starting_structure": "a calculated one from the Alexandria database"}, "ground_state": {"method": "r²SCAN+rVV10", "program": "dft", "energy_above_hull_meV_per_atom": 0}, "notes_on_the_results": {"notes": ["By their coarse meshes of k-points, the list's energies can be several meV off.", "The crystal's relaxation moved far from the starting structure.", "The moment lies between the atoms. DFT often gives a metal weak moments that the real one lacks, so this one's may not be real.", "This is the lowest state found from seven collinear starts. The list's distances and energies, per Cs, are from rougher runs with fewer k-points, on the structure relaxed from parallel spins. Most of the moment lies outside the spheres of the atoms that count as magnetic, so these energies aren't couplings between those atoms' spins."]}}